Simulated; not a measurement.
{"formula": "GdPtSb", "space_group": "F-43m", "property": "dielectric response", "method": {"name": "r²SCAN finite displacements for the vibrations and the Born charges, by forces and Berry phases, and HSE06 perturbation theory for the electronic permittivity, at 0 K, in its magnetic order and averaged over that order's domains", "program": "dft", "known_error": "In our tests of this method on magnetic insulators in which HSE06 gave a value, most of them with a U, the electronic permittivity was typically 5% from the measured one (12 crystals, whose mean errors reached 10%), and the static one typically 7% (15, many measured at room temperature, whose mean errors reached 21%)."}, "notes": ["Perturbation theory here doesn't take r²SCAN with spin, so the electronic permittivity is HSE06's, on the same structure.", "The indices and the reflectance, at normal incidence, hold well below the gap and above the vibrations, and the polarisability is by Clausius and Mossotti's relation.", "The listed frequencies are harmonic, at Γ and transverse, with each degenerate set given once. Stability away from Γ wasn't calculated.", "The static permittivity is for a cell that keeps its shape, so it leaves out any part from a piezoelectric strain.", "The remaining notes are on the crystal's structure and ground state.", "The ground state's two gaps alone don't show whether spin–orbit coupling has inverted the bands.", "With spin–orbit coupling a gap in r²SCAN is usually too narrow, unless the bands are inverted, so it needn't be nearer the real one than the gap without.", "r²SCAN can choose the wrong magnetic order, or give one to a crystal that really has none."], "caution": "Some of these results are doubtful; see the notes after them.", "structure": {"cell": {"a": 6.629}, "sites": [["Gd", "4a", 0, 0, 0], ["Pt", "4c", 0.25, 0.25, 0.25], ["Sb", "4b", 0.5, 0.5, 0.5]], "relaxed_in": "r²SCAN", "starting_structure": "a calculated one from the Materials Project"}, "values": {"static_permittivity": 17.4, "electronic_permittivity": 16.1, "ionic_permittivity": 1.27, "refractive_index": 4.01, "principal_refractive_indices": [4.012, 4.012, 4.012], "birefringence": 0.0, "reflectance_below_the_gap": 0.361, "electronic_polarisability_Å3_per_formula_unit": 14.5, "static_permittivity_tensor": [[17.4, 0, 0], [0, 17.4, 0], [0, 0, 17.4]], "electronic_permittivity_tensor": [[16.1, 0, 0], [0, 16.1, 0], [0, 0, 16.1]], "born_charges_e": [{"site": "Gd", "mean": 1.67}, {"site": "Pt", "mean": -1.67}, {"site": "Sb", "mean": 0.0}], "infrared_active_frequencies_cm-1": [116, 151], "permittivity_that_each_adds": [0.78, 0.49], "other_optical_frequencies_cm-1": [], "highest_polar_longitudinal_frequency_cm-1": 153}, "ground_state": {"method": "r²SCAN", "program": "dft", "energy_above_hull_meV_per_atom": 0, "magnetic_order": "antiferromagnetic"}, "notes_on_the_results": {"notes": ["Of the 1.27 that the ions add to the mean permittivity, 0.78 comes from the vibration at 116 cm⁻¹ (kinetic energy 54% Pt and 38% Sb) and 0.49 from that at 151 cm⁻¹ (59% Gd and 36% Sb). The polar vibrations' mean frequency, weighted by what each adds and taken over inverse squares, is 127 cm⁻¹.", "The lowest optical vibration's kinetic energy is 54% Pt and 38% Sb, and the highest one's 59% Gd and 36% Sb.", "Spin–orbit coupling may invert the bands, and these values, which leave it out, could then be far off.", "Where the gap without exact exchange is narrow or closed, as it is here, HSE06's electronic permittivity can be far off.", "A comparison in PBEsol, on the crystal relaxed again, gave no result. In PBEsol the least direct gap is only 0.20 eV, under our limit of 0.3 eV, below which the response to a field may not be converged. That relaxation, and any run in PBEsol with phonons or Berry phases, count in this record's times, but not in its values.", "The remaining notes are on the crystal's structure and ground state.", "Learned potentials relaxed some other structures of this formula and put them higher, and DFT didn't calculate them, so one may still be lower.", "Without spin–orbit coupling, a narrow gap in r²SCAN of a compound of Sb, Te, Hg or Tl can be too wide as well as too narrow."]}, "run_times": {"this_property": ["r²SCAN finite-difference Γ-point phonons with their ground state (6 atoms, 256 k-points, spin-polarised): 74 s on 16 vCPUs (AMD EPYC).", "r²SCAN single point with Berry-phase polarisation (6 atoms, 8×8×8 k-mesh, spin-polarised): 28 s on 4 vCPUs (AMD EPYC).", "r²SCAN single point with Berry-phase polarisation, 6 runs (6 atoms, 8×8×8 k-mesh, spin-polarised): 21 to 28 s each on 16 vCPUs (AMD EPYC), summing to 2.5 min.", "HSE06 single point (6 atoms, 64 k-points, spin-polarised): 21 s on 16 vCPUs (AMD EPYC).", "HSE06 DFPT permittivity and Born charges with their ground state (6 atoms, 64 k-points, 600-point non-uniform k-mesh for the field's response in a reduced basis, 3×3×3 k-mesh for the exact exchange in that response, spin-polarised): 16 min on 32 vCPUs (AMD EPYC).", "PBEsol single point, 2 runs (6 atoms, spin-polarised): 6 s (64 k-points) and 13 s (256 k-points) on 4 vCPUs (AMD EPYC).", "PBEsol relaxation (6 atoms, 256 k-points, spin-polarised, 5 steps): 15 s on 4 vCPUs (AMD EPYC).", "PBEsol single point with band energies, 3 runs (6 atoms, 256 k-points, spin-polarised): from 10 s (bands at 3 k-points) to 25 s (bands at 98 k-points) on 4 vCPUs (AMD EPYC), summing to 46 s.", "Together these used 10 vCPU-hours."]}}